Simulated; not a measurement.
{"formula": "Cs2KRuCl6", "space_group": "Fm-3m", "property": "Mössbauer parameters", "of": {"nucleus": "99Ru"}, "method": {"name": "r²SCAN+rVV10", "program": "dft", "known_error": "In our tests its isomer shifts missed 11 measured ones by 0.06 mm/s on average, of a range of 1.9."}, "notes": ["The parameters are for atoms at rest. Velocities are for the γ ray of 89.4 keV. The coupling is eQVzz, for the excited level's tabulated quadrupole moment Q of +231 mb (Stone, IAEA, INDC(NDS)-0833, 2021).", "The hyperfine field rests on the calculated magnetic order, leaves out its orbital and dipolar parts, which can be as large, and isn't given as a value. In our tests on two oxides, with parallel spins, it was 0.9 and 2.9 times the measured one.", "The isomer shift is against Ru metal, from the density at the nucleus by a straight line that is fitted to the measured shifts of 11 sites. Four of those are complex ions, which we calculated in salts of our own choice. We haven't compared this nucleus's calculated couplings with measured ones.", "The gradients are those of the magnetic state, whose order, uneven filling of the orbitals or slight distortion can give a site a gradient or an asymmetry that the structure's symmetry forbids.", "The gradient at Ru depends on how its open d shell is filled, which spin–orbit coupling, left out here, can change. In our tests on four salts of Fe with nearly degenerate d orbitals, the splittings were mostly 1.6 to 3 times too large.", "A range runs over a site's atoms, which the magnetic state makes differ.", "The remaining notes are on the crystal's structure and ground state.", "Without a U, the gap in r²SCAN+rVV10 of a compound with moments on an open d shell can be several times too narrow.", "r²SCAN+rVV10 can choose the wrong magnetic order, or give one to a crystal that really has none."], "caution": "The crystal's structure or ground state is in some doubt; see the notes after the results.", "values": {"sites": {"Ru": {"isomer_shift_mm_per_s": -0.65, "quadrupole_coupling_mm_per_s": 1.42, "Vzz_1e21_V_per_m2": 18.4, "asymmetry": {"from": 0.04, "to": 0.05}, "Vzz_axis": "along ⟨111⟩", "contact_hyperfine_field_T": null}}}, "structure": {"cell": {"a": 10.57}, "sites": [["Cs", "8c", 0.25, 0.25, 0.25], ["K", "4a", 0, 0, 0], ["Ru", "4b", 0.5, 0.5, 0.5], ["Cl", "24e", 0.2761, 0, 0]], "relaxed_in": "r²SCAN+rVV10", "starting_structure": "a calculated one from the Alexandria database"}, "ground_state": {"method": "r²SCAN+rVV10", "program": "dft", "energy_above_hull_meV_per_atom": 11, "magnetic_order": "ferromagnetic", "kind_of_order_is_decided_in_this_method": false}, "notes_on_the_results": {"notes": ["At Ru the calculation gives a contact hyperfine field of −19.8 T, counted as positive along the crystal's net spin moment.", "The structure's symmetry would allow no gradient at Ru, but the calculated crystal lies slightly off that symmetry, by too little to be shown.", "The remaining notes are on the crystal's structure and ground state.", "A distortion to a lower symmetry shifts atoms by up to 0.01 Å, which is averaged out in the structure that is given.", "The ground state leaves out spin–orbit coupling, which is strong on Ru, and can change or remove the moments, and with them the order and any gap."]}, "run_times": {"this_property": ["r²SCAN+rVV10 single point with electric field gradients, with its SCF unconverged, 4 runs (40 atoms, 64 k-points, spin-polarised): 12 to 34 min each on 16 vCPUs (Intel Xeon), summing to 92 min.", "r²SCAN+rVV10 single point with electric field gradients, 2 runs (40 atoms, 64 k-points, spin-polarised): 20 to 21 min each on 32 vCPUs (Intel Xeon).", "r²SCAN+rVV10 single point, with its SCF unconverged (40 atoms, 64 k-points, spin-polarised): 14 min on 16 vCPUs (Intel Xeon).", "r²SCAN+rVV10 single point (40 atoms, 64 k-points, spin-polarised): 23 min on 32 vCPUs (Intel Xeon).", "Together these used 62 vCPU-hours."]}}